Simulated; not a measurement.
{"conductor": "Cu (fcc)", "grain_boundary": "asymmetric 52.2° boundary (3 -4 0)/(2 -11 10) (Σ75)", "guest": "S", "series": ["One S atom in each repeat of the asymmetric 52.2° boundary (3 -4 0)/(2 -11 10) (Σ75) of Cu (fcc)"], "method_of_the_energies": "Plane-wave PAW DFT in our DFT code, at 0 K, without vibrations or spin–orbit coupling. The periodic cell has 251 atoms, and two boundaries about 15 Å apart, which an inversion makes alike. r²SCAN relaxed its atoms (to 0.015 eV/Å, on a coarser mesh, and without the program's test for saddles) and its third vector. The energies are single points on a mesh of 20 k-points in the whole zone, in a single layer along the normal, with a Gaussian smearing of 0.15 eV extrapolated to none, and with the search for lower electronic states on. Those in PBEsol and RPBE are on r²SCAN's structures, scaled evenly to each method's own bulk volume. The plane waves fade out smoothly around 540 eV in r²SCAN, 510 eV in PBEsol and 510 eV in RPBE. The segregation energy is the cost of moving the guest to the boundary from the perfect crystal, so a negative one favours the boundary. In the perfect crystal the guest has the lowest of 3 forms that r²SCAN relaxed, in holes that a learned potential proposed or in an atom's place. That cell is fixed, and has 144 sites and 78 k-points. Any of the host's atoms that are gained or lost count at the bulk's energy. The clean boundary has the same cutoffs and k-points.", "method_of_the_resistance": "Landauer transmission at zero bias between two semi-infinite perfect crystals, from plane-wave PAW DFT in our DFT code, in r²SCAN, PBEsol and LAK (the meta-GGA of Lebeda, Aschebrock and Kümmel), all on one structure. The junction's potential comes from a slab of 379 atoms, with about 15 Å or more of each crystal, k-points that span 38 Å or more, a Gaussian smearing of 0.1 eV and no search for lower electronic states. Each crystal's potential comes from a bulk run of its own. The plane waves fade out smoothly around 540 eV in r²SCAN, 510 eV in PBEsol and 570 eV in LAK. The conductance per area, G, is averaged over the electrons' energies at 300 K, with the atoms at rest, and is summed over 62 inequivalent k-points in r²SCAN, on a fixed mesh of 12×10. With G₁ and G₂ the perfect crystals' ballistic conductances, the specific resistance is 1/G − (1/G₁ + 1/G₂)/2, a formula that takes the arriving electrons' directions to be randomised. 1 fΩ m² is 10⁻¹⁵ Ω m². The junction is one boundary of the periodic cell, cut midway to the next on each side, and not relaxed again. The program's second, refined self-consistent run was left out.", "structure_found_by": "The clean boundary is the lowest that r²SCAN relaxed after a search on learned potentials. The learned potential PET-MAD relaxed one S atom in each of 176 of the boundary's holes, which gave 62 unlike sites that lie within 4 Å of its plane and beside a disturbed atom. This series takes that potential's three lowest, and others spread evenly over its ranks. This one was number 33 from the lowest, and r²SCAN relaxed it, with no annealing. The guests repeat with the cell.", "tests": "For three lone O and C atoms at such boundaries in Ru and Cu, finer meshes at the boundary changed the segregation energy by at most 0.025 eV (2.5%). A finer sum over k-points, with 15 Å of each crystal in place of 11, changed the added resistance by at most 3% of itself. Thicker grains weren't tested with a guest. Without one, grains about 1.7 times as thick changed the resistance by 7% in MoSi2, by 4% in Cu and by under 2% in seven other conductors. On 15 ordered grain boundaries in 11 conductors, 25 Å of each crystal in the slab changed the resistance by at most 0.5%. As a second code, SIESTA with TBtrans repeated 21 of our smaller general boundaries and faults in PBEsol, on the same structures and by the same formula. Of those, 9 had guests, and all were drawn at random. Our DFT code's whole resistance differed from SIESTA's by a median 0.9%, and by at most 19%.", "lab_check": "We found no usable measurement of what a known amount of an impurity adds to a boundary's resistance. On elemental metals' clean boundaries this method missed its lab check, as in earlier studies, since real polycrystals resisted up to several times as much. These energies haven't been compared with measurements.", "geometry": {"chosen": "At random, from the boundaries with unlike planes on the two sides that fit a small periodic cell, are turned by over 15° and lie over 10° from a symmetric one, leaving out those near Σ3 to Σ11. It stands for a general boundary, but isn't a draw from a real film's.", "lower grain": {"plane": "(3 -4 0)", "along_x": "[4 3 1]"}, "upper grain": {"plane": "(2 -11 10)", "along_x": "[5 0 -1]"}, "disorientation_deg": 52.2, "that_smallest_equivalent_rotation's_axis_from_the_boundary's_normal_deg": 90, "sigma": 75, "largest_strain_of_either_grain_in_the_plane_percent": 0.0, "r²SCAN_lattice_constants_A": [3.576, 3.576, 3.576]}, "doubts": ["Some of these results are doubtful; see the notes after them."], "guests_per_nm2": 1.04, "segregation_energy_eV": {"r²SCAN": -0.56, "PBEsol": -0.42, "RPBE": -0.45}, "resistance": {"r²SCAN": {"specific_resistance_fOhm_m2": 0.305, "conductance_per_fOhm_m2": 0.8613, "perfect_crystal's_ballistic_conductance_per_fOhm_m2": 1.17, "percent_of_channels_reflected": 26.3, "percent_that_must_reflect_for_want_of_a_channel_at_the_same_wavevector_of_this_cell": 3.0, "change_in_the_resistance_on_every_other_k_point_percent": 0.0}, "PBEsol": {"specific_resistance_fOhm_m2": 0.299, "conductance_per_fOhm_m2": 0.8665, "perfect_crystal's_ballistic_conductance_per_fOhm_m2": 1.17, "percent_of_channels_reflected": 25.9, "percent_that_must_reflect_for_want_of_a_channel_at_the_same_wavevector_of_this_cell": 3.0, "change_in_the_resistance_on_every_other_k_point_percent": -0.1}, "LAK": {"specific_resistance_fOhm_m2": 0.314, "conductance_per_fOhm_m2": 0.8536, "perfect_crystal's_ballistic_conductance_per_fOhm_m2": 1.17, "percent_of_channels_reflected": 26.8, "percent_that_must_reflect_for_want_of_a_channel_at_the_same_wavevector_of_this_cell": 3.0, "change_in_the_resistance_on_every_other_k_point_percent": -0.2}}, "its_range_across_methods_as_percent_of_their_mean": 5.1, "resistivity_that_one_such_boundary_across_a_line_every_10_nm_would_add_uOhm_cm": {"r²SCAN": 3.05, "PBEsol": 2.99, "LAK": 3.14}, "the_clean_boundary": {"r²SCAN_energy_J_m2": 0.93, "specific_resistance_fOhm_m2": {"r²SCAN": 0.196, "PBEsol": 0.195, "LAK": 0.202}}, "added_resistance": {"fOhm_m2": {"r²SCAN": 0.109, "PBEsol": 0.103, "LAK": 0.112}, "as_percent_of_the_clean": {"r²SCAN": 55.7, "PBEsol": 53.0, "LAK": 55.6}, "agreement": "Every method has the resistance rise.", "fOhm_m2_on_every_other_k_point": {"r²SCAN": 0.106, "PBEsol": 0.1, "LAK": 0.11}}, "the_boundary": {"about": "In r²SCAN, against the perfect crystal with as many atoms. An atom is disturbed if its dozen or so nearest neighbours lie, as a root mean square, over 0.25 Å from their places on either side. Those counts, the distances and the holes are of the host's atoms alone. A guest's neighbours reach to 1.25 times its shortest bond to another element, allowing for the atoms' sizes.", "guests": [{"height_over_the_boundary's_plane_A": 0.9, "neighbours_A": [["Cu", 2.37], ["Cu", 2.41], ["Cu", 2.42], ["Cu", 2.47], ["Cu", 2.5], ["Cu", 2.51], ["Cu", 2.53], ["Cu", 2.79], ["Cu", 2.86]], "Voronoi_volume_A3": 13.3, "Bader_charge_e": -0.76}], "the_guest_in_the_bulk": {"sort": "in an atom's place", "neighbours_A": [["Cu", 2.55], ["Cu", 2.56], ["Cu", 2.56], ["Cu", 2.56], ["Cu", 2.56], ["Cu", 2.56], ["Cu", 2.56], ["Cu", 2.57], ["Cu", 2.57], ["Cu", 2.57], ["Cu", 2.57], ["Cu", 2.57]], "Voronoi_volume_A3": 11.9, "Bader_charge_e": -0.75}, "farthest_that_a_host_atom_moved_A": 2.59, "with_the_guests": {"repeat's_area_A2": 95.9, "excess_volume_A3_per_A2": 0.42, "disturbed_atoms_per_nm2": 40.7, "thickness_of_their_layer_A": 6.3, "change_in_pairs_within_3.05_A_per_nm2": {"Cu–Cu": -20.9}, "shortest_distances_A": {"Cu–Cu": {"here": 2.26, "in_the_bulk": 2.53}}, "roomiest_hole's_distance_to_its_atoms_A": {"here": 2.42, "in_the_bulk": 1.79}}, "clean": {"repeat's_area_A2": 95.9, "excess_volume_A3_per_A2": 0.21, "disturbed_atoms_per_nm2": 38.6, "thickness_of_their_layer_A": 5.9, "change_in_pairs_within_3.05_A_per_nm2": {"Cu–Cu": -10.4}, "shortest_distances_A": {"Cu–Cu": {"here": 2.29, "in_the_bulk": 2.53}}, "roomiest_hole's_distance_to_its_atoms_A": {"here": 2.0, "in_the_bulk": 1.79}}}, "structure": {"repeat_in_the_plane_A": [[9.1162, 0.0, 0.0], [2.1037, 10.5187, 0.0]], "lower_crystal": {"fills_the_heights_below_A": -0.179, "vectors_A": [[0.7012, 3.5062, 0.0], [-8.415, 3.5062, 0.0], [-2.4544, 0.4909, 0.3576]], "atoms_A": [["Cu", 9.817, 3.506, 0.0]]}, "atoms_between_A": [["Cu", 0.699, 3.504, -0.005], ["Cu", 0.0, 0.0, 0.0], ["Cu", 1.404, 7.014, 0.005], ["Cu", 8.061, 7.5, 0.352], ["Cu", 6.656, 0.493, 0.356], ["Cu", 7.362, 3.999, 0.357], ["Cu", 4.205, 0.98, 0.711], ["Cu", 5.609, 7.992, 0.722], ["Cu", 4.911, 4.493, 0.722], ["Cu", 2.455, 4.986, 1.067], ["Cu", 1.753, 1.468, 1.073], ["Cu", 3.153, 8.485, 1.075], ["Cu", 8.405, 1.965, 1.422], ["Cu", 9.806, 8.975, 1.423], ["Cu", 9.117, 5.476, 1.427], ["Cu", 5.952, 2.463, 1.782], ["Cu", 6.661, 5.969, 1.787], ["Cu", 7.356, 9.454, 1.792], ["Cu", 4.207, 6.46, 2.147], ["Cu", 3.506, 2.952, 2.148], ["Cu", 4.902, 9.945, 2.157], ["Cu", 1.048, 3.442, 2.475], ["Cu", 2.439, 10.445, 2.486], ["Cu", 1.749, 6.948, 2.506], ["Cu", 7.712, 3.949, 2.856], ["Cu", 6.991, 0.416, 2.863], ["Cu", 8.409, 7.427, 2.866], ["Cu", 4.543, 0.898, 3.197], ["Cu", 5.26, 4.448, 3.237], ["Cu", 5.954, 7.917, 3.244], ["Cu", 2.806, 4.93, 3.557], ["Cu", 2.106, 1.394, 3.565], ["Cu", 3.489, 8.406, 3.589], ["Cu", 8.743, 1.9, 3.895], ["Cu", 10.142, 8.899, 3.915], ["Cu", 9.471, 5.414, 3.939], ["Cu", 6.302, 2.412, 4.257], ["Cu", 7.008, 5.913, 4.309], ["Cu", 7.697, 9.358, 4.31], ["Cu", 3.87, 2.898, 4.642], ["Cu", 4.547, 6.417, 4.675], ["Cu", 5.239, 9.842, 4.682], ["Cu", 1.394, 3.374, 4.925], ["Cu", 2.786, 10.375, 4.95], ["Cu", 2.089, 6.873, 5.036], ["Cu", 8.067, 3.894, 5.354], ["Cu", 7.322, 0.34, 5.376], ["Cu", 8.751, 7.34, 5.403], ["Cu", 4.883, 0.822, 5.621], ["Cu", 5.61, 4.423, 5.769], ["Cu", 6.288, 7.833, 5.818], ["Cu", 3.135, 4.86, 6.023], ["Cu", 2.498, 1.318, 6.044], ["Cu", 3.805, 8.341, 6.158], ["Cu", 9.076, 1.803, 6.341], ["Cu", 10.477, 8.853, 6.358], ["Cu", 9.791, 5.339, 6.502], ["Cu", 6.633, 2.351, 6.684], ["Cu", 8.054, 9.256, 6.847], ["Cu", 7.348, 5.842, 6.863], ["Cu", 4.246, 2.852, 7.16], ["Cu", 4.809, 6.386, 7.237], ["Cu", 5.587, 9.756, 7.252], ["Cu", 1.642, 3.203, 7.309], ["Cu", 3.184, 10.379, 7.374], ["Cu", 2.392, 6.794, 7.648], ["Cu", 8.318, 3.689, 7.846], ["Cu", 5.264, 0.722, 7.948], ["Cu", 9.058, 7.326, 7.986], ["Cu", 7.806, 0.474, 7.987], ["Cu", 5.857, 4.51, 8.351], ["Cu", 3.111, 4.612, 8.424], ["Cu", 6.565, 7.764, 8.456], ["Cu", 2.907, 1.371, 8.585], ["Cu", 10.857, 8.853, 8.668], ["Cu", 4.168, 8.498, 8.946], ["Cu", 9.893, 5.221, 9.024], ["Cu", 6.565, 2.343, 9.107], ["Cu", 8.446, 9.476, 9.365], ["Cu", 0.902, 2.769, 9.507], ["Cu", 4.251, 6.162, 9.673], ["Cu", 1.072, 0.247, 9.682], ["Cu", 4.398, 3.261, 9.897], ["S", 7.596, 6.453, 10.196], ["Cu", 4.81, 0.849, 10.199], ["Cu", 7.938, 4.005, 10.287], ["Cu", 2.007, 7.022, 10.371], ["Cu", 8.235, 1.445, 10.541], ["Cu", 2.376, 4.481, 10.786], ["Cu", 10.607, 9.501, 10.818], ["Cu", 5.125, 9.975, 10.908], ["Cu", 5.622, 7.594, 11.001], ["Cu", 2.639, 1.923, 11.013], ["Cu", 5.804, 4.964, 11.184], ["Cu", 8.87, 7.995, 11.461], ["Cu", 6.185, 2.518, 11.517], ["Cu", 6.511, 0.012, 11.637], ["Cu", 9.403, 5.527, 11.653], ["Cu", 3.442, 8.514, 11.906], ["Cu", 9.668, 3.045, 11.93], ["Cu", 0.89, 0.528, 12.088], ["Cu", 3.742, 6.06, 12.126], ["Cu", 4.06, 3.552, 12.393], ["Cu", 6.859, 9.102, 12.532], ["Cu", 4.392, 1.059, 12.552], ["Cu", 7.22, 6.535, 12.671], ["Cu", 7.582, 4.064, 12.863], ["Cu", 1.633, 7.104, 13.013], ["Cu", 7.933, 1.575, 13.038], ["Cu", 10.372, 9.56, 13.14], ["Cu", 1.963, 4.602, 13.295], ["Cu", 4.758, 10.085, 13.479], ["Cu", 2.293, 2.105, 13.495], ["Cu", 5.127, 7.583, 13.546], ["Cu", 5.459, 5.09, 13.761], ["Cu", 5.808, 2.606, 13.979], ["Cu", 8.618, 8.099, 14.046], ["Cu", 6.168, 0.106, 14.055], ["Cu", 8.997, 5.621, 14.217], ["Cu", 9.326, 3.138, 14.449], ["Cu", 3.04, 8.61, 14.512], ["Cu", 0.563, 0.624, 14.545], ["Cu", 3.358, 6.123, 14.673], ["Cu", 3.694, 3.635, 14.922], ["Cu", 4.042, 1.133, 14.978], ["Cu", 6.503, 9.13, 15.015], ["Cu", 6.869, 6.633, 15.154]], "upper_crystal": {"fills_the_heights_above_A": 15.263, "vectors_A": [[9.1162, 0.0, 0.0], [2.1037, 10.5187, 0.0], [0.3506, -2.5011, 0.1192]], "atoms_A": [["Cu", 6.867, 6.646, 15.203]]}}, "notes_on_the_results": {"doubts": ["The host has changed its form, which the added resistance includes. With the guests taken out again, r²SCAN relaxes it to 1.33 eV a repeat above the clean form, where it has 0.238 fΩ m² against the clean form's 0.196."]}, "run_times": ["relaxations of the guest in the boundary's holes, on the learned potential PET-MAD (251 atoms): 1,486 s on 32 vCPUs (AMD EPYC).", "r²SCAN relaxation of the boundary with its guest, in our DFT code (251 atoms): 16 s on one H100.", "r²SCAN single points of the grains' perfect crystals, in our DFT code, 2 runs (1 atoms): 8 to 14 s each on one H200.", "r²SCAN relaxation of the clean boundary, in our DFT code (249 atoms): 11 s on one H200.", "relaxations of the guest in the perfect crystal's holes, on the learned potential PET-MAD (145 atoms): 203 s on 32 vCPUs (AMD EPYC).", "r²SCAN relaxation of the guest in the perfect crystal, in our DFT code, 3 runs (144 to 145 atoms): 15 to 19 s each on one H200.", "r²SCAN single point of the perfect supercell, in our DFT code (144 atoms): 45 s on 16 vCPUs (AMD EPYC).", "r²SCAN single point of the guest in the perfect crystal, in our DFT code (144 atoms): 100 s on one H200.", "r²SCAN single point of the perfect supercell, in our DFT code (144 atoms): 127 s on one H200.", "PBEsol relaxation of the bulk, in our DFT code (1 atoms): 6 s on 16 vCPUs (AMD EPYC).", "PBEsol single point of the guest in the perfect crystal, in our DFT code (144 atoms): 51 s on one H200.", "PBEsol single point of the perfect supercell, in our DFT code (144 atoms): 35 s on one H200.", "RPBE relaxation of the bulk, in our DFT code (1 atoms): 6 s on 16 vCPUs (AMD EPYC).", "RPBE single point of the guest in the perfect crystal, in our DFT code (144 atoms): 71 s on one H200.", "RPBE single point of the perfect supercell, in our DFT code (144 atoms): 41 s on one H200.", "r²SCAN single point of the bicrystal with its guests, in our DFT code, in which at least one calculation stopped for want of memory: 1,522 s on 32 vCPUs (AMD EPYC).", "r²SCAN single point of the bicrystal with its guests, in our DFT code (251 atoms): 92 s on one H100.", "PBEsol single point of the bicrystal with its guests, in our DFT code (251 atoms): 723 s on 32 vCPUs (AMD EPYC).", "PBEsol single points of the grains' perfect crystals, in our DFT code (1 atoms): 14 s on one H200.", "RPBE single point of the bicrystal with its guests, in our DFT code, in which at least one calculation stopped for want of memory: 1,563 s on 32 vCPUs (Intel Xeon).", "RPBE single point of the bicrystal with its guests, in our DFT code (251 atoms): 45 s on one H100.", "RPBE single points of the grains' perfect crystals, in our DFT code (1 atoms): 12 s on one H200.", "r²SCAN single point of the bicrystal, in our DFT code (249 atoms): 128 s on one H200.", "PBEsol single point of the bicrystal, in our DFT code (249 atoms): 43 s on one H200.", "RPBE single point of the bicrystal, in our DFT code (249 atoms): 45 s on one H200.", "r²SCAN transmission in our DFT code, 2 runs (378 to 379 atoms): 280 to 295 s each on one H100.", "PBEsol transmission in our DFT code (379 atoms): 238 s on one H100.", "LAK transmission in our DFT code (379 atoms): 296 s on one H100.", "r²SCAN transmission in our DFT code (378 atoms): 236 s on one H200.", "PBEsol transmission in our DFT code (378 atoms): 226 s on one H200.", "LAK transmission in our DFT code (378 atoms): 264 s on one H200.", "r²SCAN relaxation of the boundary with its guests taken out again, in our DFT code (249 atoms): 373 s on 16 vCPUs (Intel Xeon)."]}